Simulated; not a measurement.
{"formula": "YbBO3", "space_group": "R-3c", "property": "band gap", "method": {"name": "HSE06, without phonons or spin–orbit coupling", "program": "dft", "known_error": "We have no test on such magnets, and in our tests on 44 magnetic insulators of 3d metals HSE06 missed the measured gap by 0.7 eV on average."}, "notes": ["Whether the gap is direct is judged in the zone of the magnetic cell, which is twice as large as the crystal's primitive cell and folds its bands.", "Spin–orbit coupling, which is left out, splits a partly filled f shell, and may change this gap markedly.", "The remaining notes are on the crystal's structure and ground state.", "The measured crystal that matches it was made under high pressure, and may be only metastable at normal pressure.", "A real form can lie above another if it is made at high pressure or temperature. DFT can also misrank two forms, as r²SCAN puts rutile above anatase, and hcp Co above bcc.", "r²SCAN binds trivalent Yb too weakly, by about 0.6 eV for each Yb atom beyond its usual error, and divalent YbCl₂ by 0.4, in our tests against measurement. It also puts Yb's filled 4f levels too high, which narrows the gap of a compound of divalent Yb or closes it.", "r²SCAN can choose the wrong magnetic order, or give one to a crystal that really has none."], "caution": "The crystal's structure or ground state is in some doubt; see the notes after the results.", "structure": {"cell": {"a": 4.923, "c": 16.308}, "sites": [["Yb", "6b", 0, 0, 0], ["B", "6a", 0, 0, 0.25], ["O", "18e", 0.2798, 0, 0.25]], "relaxed_in": "r²SCAN", "starting_structure": "a calculated one from the Materials Project"}, "values": {"band_gap_eV": 4.52, "gap_type": "direct", "least_direct_gap_eV": 4.52, "band_gap_with_spin_orbit_eV": null}, "ground_state": {"method": "r²SCAN", "program": "dft", "energy_above_hull_meV_per_atom": 35, "band_gap_eV": 0.78, "band_gap_with_spin_orbit_eV": 0.7, "magnetic_order": "antiferromagnetic", "kind_of_order_is_decided_in_this_method": false}, "notes_on_the_results": {"notes": ["HSE06 with spin–orbit coupling isn't set up here for magnets. The change that the coupling makes in r²SCAN would leave a gap of 4.45 eV, but what it does to this partly filled shell there needn't hold in HSE06.", "The remaining notes are on the crystal's structure and ground state.", "The crystal lies 35 meV per atom above another structure of this formula, one built by analogy with a form of ErBO₃, in space group C2/c.", "The magnetic order is undecided, since the lowest states are too close to rank with confidence.", "The gap depends on the order: in r²SCAN and on the same k-points, another state, with a net moment of 1.0 μB per formula unit, has a gap that is 0.16 eV narrower.", "In its magnetic order, a distortion strains the crystal by up to 1.0% and shifts atoms by up to 0.02 Å, which is averaged out in the structure that is given."]}, "run_times": {"this_property": ["HSE06 single point with band energies (20 atoms, 36 k-points, bands at 4 k-points, spin-polarised): 14 min on 16 vCPUs (AMD EPYC)."]}}